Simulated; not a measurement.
{"formula": "Zr2Pt2AlBi", "space_group": "I-42d", "property": "piezoelectric response", "method": {"name": "r²SCAN, from the Berry phases and stresses of strained cells, the Born charges and the vibrations at Γ, at 0 K", "program": "dft", "known_error": "In our tests of r²SCAN on three crystals like wurtzite, d₃₃ was 2 to 20% from the measured one, and a soft crystal's coefficients, or those whose electrons' and atoms' parts largely cancel, can be much further off."}, "notes": ["The coefficients are the independent ones of one domain, in Voigt's notation, with x along a and y in the plane of a and b. e is for a held strain, and d for a free crystal. Both change sign in the inverted crystal.", "The values leave out spin–orbit coupling.", "The remaining notes are on the crystal's structure and ground state.", "In an intermetallic compound, boride, carbide or silicide of a transition metal, the gap in r²SCAN can be too wide as well as too narrow.", "With spin–orbit coupling a gap in r²SCAN is usually too narrow, so it needn't be nearer the real one than the gap without."], "caution": "Some of these results are doubtful; see the notes after them.", "values": {"largest_longitudinal_e_C_per_m2": 0.04, "largest_longitudinal_d_pC_per_N": 0.3, "largest_shear_d_pC_per_N": 1.0, "size_of_hydrostatic_d_pC_per_N": 0.0, "largest_longitudinal_g_mV_m_per_N": 1.5, "largest_thickness_coupling_k2_percent": 0.0, "largest_shear_thickness_coupling_k2_percent": 0.0, "largest_clamped_film_e31f_C_per_m2": 0.07, "largest_harvesting_figure_GPa": 0.02, "e_C_per_m2": {"e14": -0.06, "e36": 0.02}, "d_pC_per_N": {"d14": -1.0, "d36": 0.4}, "elastic_constants_GPa": {"C11": 208, "C12": 101, "C13": 97.5, "C33": 207, "C44": 67.5, "C66": 66.8}}, "structure": {"cell": {"a": 6.366, "c": 12.704}, "sites": [["Zr", "8c", 0, 0, 0.2454], ["Pt", "8d", 0.2289, 0.25, 0.125], ["Al", "4a", 0, 0, 0], ["Bi", "4b", 0, 0, 0.5]], "relaxed_in": "r²SCAN", "starting_structure": "a calculated one from the Open Quantum Materials Database"}, "ground_state": {"method": "r²SCAN", "program": "dft", "energy_above_hull_meV_per_atom": 0, "magnetic_order": "none"}, "notes_on_the_results": {"notes": ["The longitudinal e is largest in size along (x, y, z) = (0.58, 0.58, 0.58), at −0.04 C/m². Of that, +0.19 comes from the electrons with the atoms held, and −0.23 from the atoms' shifts, to which the vibration at 206 cm⁻¹ (78% Zr, by kinetic energy) gives −0.20.", "A plate's most nearly longitudinal thickness vibration has a coupling k² of under 0.1%, however the plate is cut. A shear thickness vibration's k² is under 0.1% in any cut.", "In a film that its substrate holds in the plane, the transverse coefficient e₃₁,f, which is the charge on its faces for a stretch in the plane, is up to 0.07 C/m² in size, with the film's normal along (x, y, z) = (0.54, 0.54, 0.65). With that normal, e₃₁,f is +0.07 C/m² for a stretch along (x, y, z) = (−0.46, −0.46, 0.76), against 0.00 for one across that. Of the +0.07, −0.15 comes from the electrons with the atoms held, and +0.22 from the atoms' shifts, to which the vibration at 206 cm⁻¹ (78% Zr, by kinetic energy) gives +0.27. The harvesting figure e₃₁,f²/ε is under 0.1 GPa.", "In size, the largest longitudinal d is 0.3 pC/N, along (x, y, z) = (0.58, 0.58, 0.58). The largest voltage coefficient g of a plate with electrodes on its faces, which is d over the free crystal's permittivity, both along its normal, is 1.5 mV m/N, along (x, y, z) = (0.58, 0.58, 0.57). The largest shear coefficient of any cut is 1.0 pC/N in size, with the field along a, and the shear in the plane normal to the field. The crystal isn't polar, so an equal pressure on all sides gives no polarisation.", "No total e here reaches 0.1 C/m², and two programs' values can differ by 0.02 C/m², so e and the figures that follow from it are rough."]}, "run_times": {"this_property": ["r²SCAN DFPT Γ-point phonons, permittivity and Born charges with their ground state (12 atoms, 5×5×5 k-mesh, further k-points of its own for the field's response): 93 s on 16 vCPUs (AMD EPYC).", "r²SCAN single point with Berry-phase polarisation, 3 runs (12 atoms, 6×6×6 k-mesh): 24 to 38 s each on 4 vCPUs (AMD EPYC), summing to 98 s.", "r²SCAN single point with Berry-phase polarisation, 2 runs (12 atoms, 6×6×6 k-mesh): 17 to 19 s each on 16 vCPUs (AMD EPYC).", "Together these used 41 vCPU-minutes."]}}